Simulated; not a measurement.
{"formula": "Ca2Mg(NO3)6·12H2O", "space_group": "R-3", "property": "spin–orbit splittings at the band edges", "method": {"name": "r²SCAN with spin–orbit coupling", "program": "dft", "known_error": "In our tests on 11 semiconductors with no atom heavier than tellurium, r²SCAN's split-off energies were typically 5% under the measured ones (in Carrier and Wei, arXiv:cond-mat/0403409), while its gaps are usually too narrow, and its spin splittings have had only one test against measurement (Sakano et al., arXiv:1205.3005)."}, "notes": ["The bands, and so the gap, were made self-consistent with spin–orbit coupling, with no atom moved.", "The crystal has an inversion, which with time reversal keeps every level twofold, so no band's spins are split.", "Coordinates of k are in the reciprocal axes of the conventional cell.", "The remaining notes are on the crystal's structure and ground state.", "In a crystal of molecules, the gap in r²SCAN+rVV10 was typically 35 to 45% narrower than by G₀W₀ in our tests."], "structure": {"cell": {"a": 10.261, "c": 19.243}, "sites": [["Ca", "6c", 0, 0, 0.2843], ["Mg", "3a", 0, 0, 0], ["N", "18f", 0.0537, 0.4618, 0.882], ["H", "18f", 0.0082, 0.2198, 0.3821], ["H", "18f", 0.0444, 0.5156, 0.6374], ["H", "18f", 0.0769, 0.2175, 0.5955], ["H", "18f", 0.0877, 0.8714, 0.8968], ["O", "18f", 0.026, 0.8463, 0.8073], ["O", "18f", 0.0278, 0.7594, 0.4756], ["O", "18f", 0.0555, 0.5429, 0.9319], ["O", "18f", 0.0801, 0.8705, 0.6362], ["O", "18f", 0.0846, 0.1971, 0.9432]], "relaxed_in": "r²SCAN+rVV10", "starting_structure": "a calculated one from the Materials Cloud three-dimensional crystals database, as copied in the data set Massive Atomic Diversity"}, "values": {"r²SCAN_gap_without_the_coupling_eV": 4.33, "r²SCAN_gap_with_the_coupling_eV": 4.33, "valence_top_at": "near k = (0.17, 0.17, 0.5)", "conduction_bottom_at": "Γ", "valence_spin_splitting_meV": 0, "valence_spin_splitting_coefficient_α_eV_Å": 0, "conduction_spin_splitting_meV": 0, "conduction_spin_splitting_coefficient_α_eV_Å": 0}, "ground_state": {"method": "r²SCAN+rVV10", "program": "dft", "energy_above_hull_meV_per_atom": 0, "magnetic_order": "none"}, "notes_on_the_results": {"notes": ["Without the coupling, neither edge is a threefold level that lies clear of the other bands, so no split-off energy is given."]}, "run_times": {"this_property": ["r²SCAN single point, 2 runs (63 atoms): 8 s (3×3×3 k-mesh) and 10 s (81 k-points) on 16 vCPUs (Intel Xeon).", "r²SCAN single point with band energies, 2 runs (63 atoms, 3×3×3 k-mesh): 19 s (bands at 22 k-points) and 22 s (bands at 35 k-points) on 16 vCPUs (Intel Xeon).", "r²SCAN+SOC single point with band energies (63 atoms, 3×3×3 k-mesh, with a search for the band edges over many further k-points): 18 s on 16 vCPUs (AMD EPYC).", "Together these used 21 vCPU-minutes."]}}